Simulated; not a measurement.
{"formula": "SrPdP", "space_group": "P-6m2", "property": "Bader charges", "method": {"name": "r²SCAN, with Bader's analysis of the density", "program": "our DFT code", "known_error": "In our tests on over 100 crystals, our DFT code's and VASP's mean charges of an element differed by 0.01 e in the median, and by about 0.3 e at most, in perchlorates, where our DFT code's match a calculation with all the electrons."}, "notes": ["A Bader charge is not an oxidation state: in a salt it's usually smaller, and in an alloy it also counts how the atoms share the space.", "Our own script averages the atoms' charges, and gives any maximum of the density on a bond between two like atoms of a non-metal or metalloid to those atoms.", "Electrons between the atoms, as in an electride, count as an atom's unless the density has a maximum there."], "structure": {"cell": {"a": 4.133, "c": 4.472}, "sites": [["Sr", "1a", 0, 0, 0], ["Pd", "1d", "1/3", "2/3", 0.5], ["P", "1f", "2/3", "1/3", 0.5]], "relaxed_in": "r²SCAN", "starting_structure": "a calculated one from the Alexandria database"}, "values": {"mean_charges_e": {"Sr": 1.44, "Pd": -0.55, "P": -0.88}, "mean_basin_volumes_Å3": {"Sr": 18.6, "Pd": 23.3, "P": 24.3}}, "ground_state": {"method": "r²SCAN", "program": "our DFT code", "energy_above_hull_meV_per_atom": 0, "magnetic_order": "none"}, "run_times": {"this_property": ["Our DFT code, r²SCAN single point with Bader charges (3 atoms, 3,840 k-points): 11 s on 4 vCPUs (AMD EPYC)."]}}